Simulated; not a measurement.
{"formula": "GdTe2", "space_group": "P4/nmm", "property": "band gap", "method": {"name": "HSE06, without phonons or spin–orbit coupling", "program": "dft", "known_error": "In our tests HSE06 left no gap in two magnets that are measured to have one of about 1 eV or more."}, "notes": ["The calculation keeps the crystal's symmetry, so it could miss a gap that needs orbitals or charges to order, or atoms to pair."], "caution": "The crystal's structure or ground state is in some doubt; see the notes after the results.", "structure": {"origin_choice": 2, "cell": {"a": 4.439, "c": 8.918}, "sites": [["Gd", "2c", 0.25, 0.25, 0.2715], ["Te", "2a", 0.75, 0.25, 0], ["Te", "2c", 0.25, 0.25, 0.6299]], "relaxed_in": "r²SCAN+rVV10", "starting_structure": "a calculated one from the Materials Project"}, "values": {"band_gap_eV": 0.0}, "ground_state": {"method": "r²SCAN+rVV10", "program": "dft", "energy_above_hull_meV_per_atom": 6, "band_gap_eV": 0.0, "band_gap_with_spin_orbit_eV": 0.0, "magnetic_order": "antiferromagnetic", "kind_of_order_is_decided_in_this_method": false}, "notes_on_the_results": {"notes": ["The remaining notes are on the crystal's structure and ground state.", "Only estimates put some other structures of this formula higher, so one may still be lower. They rest on stored DFT results in the DFT code's r²SCAN, shifted by a fit to the scale of the DFT code's r²SCAN+rVV10. Only the shift depends on structures that a learned potential relaxed.", "The magnetic order is undecided, since the lowest states are too close to rank with confidence.", "r²SCAN+rVV10 can choose the wrong magnetic order in a metal."]}, "run_times": {"this_property": ["HSE06 single point with band energies (12 atoms, 48 k-points, bands at 9 k-points, spin-polarised): 15 min on 16 vCPUs (AMD EPYC).", "HSE06 single point with band energies (12 atoms, 48 k-points, bands at 9 k-points, spin-polarised): 7.4 min on 32 vCPUs (AMD EPYC).", "PBEsol+U single point, 2 runs (12 atoms, 8 k-points, spin-polarised): 9 to 16 s each on 4 vCPUs (AMD EPYC).", "PBEsol+U search for the lowest filling of the orbitals (12 atoms, 8 k-points, spin-polarised, light settings): 38 s on 4 vCPUs (AMD EPYC).", "Together these used 8.1 vCPU-hours."]}}